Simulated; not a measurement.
{"formula": "LiHo4Ge4", "space_group": "Pnma", "property": "orbital make-up of the electronic states", "method": {"name": "r²SCAN, with Löwdin's projections of the states", "program": "our DFT code", "known_error": "In our tests on 61 crystals, our DFT code and VASP agreed within 0.05 eV on a centre and 1 point on a share nine times in ten, but another choice of orbitals often changes a share by 10 to 60% of itself, and typically moves a centre by 0.1 eV, or by 0.3 for an early metal's d and 0.7 for a metal's p."}, "notes": ["Our DFT code projects the states on free atoms' orbitals, made orthogonal by Löwdin's method, and our own script averages over energy, so counts and shares are approximate.", "A shell's centre is the mean energy of the middle 80% of its filled states, over all its element's atoms, and its marks are the means around their 10% and 90% points. Its count includes its share of the bonds, so a formally empty shell has one too.", "Energies are from the Fermi level, and states are counted down to −17 eV. A shell may have gaps between its marks, so its centre is a mean and needn't be a level. Weight in a distant band can pull a mark far out, and the centre too.", "Densities of states are of both spins, and are converged to about 5%, except beside narrow peaks and in dips. Those at the Fermi level are averaged over about 0.1 eV, so beside a steep edge they take in its tail.", "The rest of the states lies in shells that aren't named, such as most elements' outer s, or in no orbital, as between the atoms. Most metals' empty p shells aren't projected on, so their neighbours' counts and shares take in part of that weight.", "The d shell of Ho is wide enough to take in part of the neighbours' states, so its weight in the filled states and at the Fermi level can be too high.", "The remaining notes are on the crystal's structure and ground state.", "Ho is calculated as trivalent, with its 4f electrons held in the core, so their moment and levels are left out. Its PAW file is pslibrary's, regenerated with an added f projector that was set by agreement with VASP."], "structure": {"cell": {"a": 7.093, "b": 14.587, "c": 7.651}, "sites": [["Li", "4c", 0.1622, 0.25, 0.0263], ["Ho", "8d", 0.0172, 0.5986, 0.6872], ["Ho", "8d", 0.1711, 0.6276, 0.1771], ["Ge", "4c", 0.0188, 0.25, 0.5866], ["Ge", "4c", 0.2818, 0.25, 0.3651], ["Ge", "8d", 0.1664, 0.0361, 0.9662]], "relaxed_in": "r²SCAN", "starting_structure": "a calculated one from the Materials Project"}, "values": {"filled_shells": {"Ho 5d": {"electrons_per_atom": 2.1, "centre_eV": -2.46, "lower_mark_eV": -7.6, "upper_mark_eV": -0.6}, "Ge 4s": {"electrons_per_atom": 1.3, "centre_eV": -8.63, "lower_mark_eV": -10.2, "upper_mark_eV": -6.0}, "Ge 4p": {"electrons_per_atom": 3.1, "centre_eV": -2.46, "lower_mark_eV": -4.9, "upper_mark_eV": -1.1}}, "states_at_the_fermi_level_per_eV_per_atom": 0.37, "mean_states_per_eV_per_atom_in_ranges_from_the_fermi_level": {"−1.5 to 0 eV": 0.4, "−0.3 to 0 eV": 0.32, "0 to 0.3 eV": 0.44, "0 to 1.5 eV": 0.44}, "shares_at_the_fermi_level_percent": {"Ho 5d": 73, "Ge 4p": 19, "Ge 4s": 1, "the rest": 7}, "states_at_the_fermi_level_per_eV_per_atom_of_its_element": {"Ho 5d": 0.61, "Ge 4s": 0.009, "Ge 4p": 0.16}}, "ground_state": {"method": "r²SCAN", "program": "our DFT code", "energy_above_hull_meV_per_atom": 0, "magnetic_order_without_4f_moments": "none"}, "notes_on_the_results": {"notes": ["Within 1.5 eV of the Fermi level the density of states, per eV and atom and averaged over about 0.1 eV, is highest (0.96) at the lower end of that range. Within 1.5 eV of the Fermi level it is lowest (0.090) at −0.50 eV."]}, "run_times": {"this_property": ["Our DFT code, r²SCAN single point with density of states (36 atoms, 75 k-points, 450-point k-mesh for the density of states): 6.9 min on 16 vCPUs (Intel Xeon)."]}}